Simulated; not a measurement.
{"formula": "PrZnGa", "space_group": "P6_3/mmc", "property": "orbital make-up of the electronic states", "method": {"name": "r²SCAN, with Löwdin's projections of the states", "program": "our DFT code", "known_error": "In our tests on 61 crystals, our DFT code and VASP agreed within 0.05 eV on a centre and 1 point on a share nine times in ten, but another choice of orbitals often changes a share by 10 to 60% of itself, and typically moves a centre by 0.1 eV, or by 0.3 for an early metal's d and 0.7 for a metal's p."}, "notes": ["Our DFT code projects the states on free atoms' orbitals, made orthogonal by Löwdin's method, and our own script averages over energy, so counts and shares are approximate.", "A shell's centre is the mean energy of the middle 80% of its filled states, over all its element's atoms, and its marks are the means around their 10% and 90% points. Its count includes its share of the bonds, so a formally empty shell has one too.", "In our tests against measurement (in arXiv:1505.05245 and arXiv:2007.11150), r²SCAN put the d states of Zn and Cd 1.6 to 3.2 eV too high.", "Energies are from the Fermi level, and states are counted down to −17 eV. A shell may have gaps between its marks, so its centre is a mean and needn't be a level. Weight in a distant band can pull a mark far out, and the centre too.", "Densities of states are of both spins, and are converged to about 5%, except beside narrow peaks and in dips. Those at the Fermi level are averaged over about 0.1 eV, so beside a steep edge they take in its tail.", "The rest of the states lies in shells that aren't named, such as most elements' outer s, or in no orbital, as between the atoms. Most metals' empty p shells aren't projected on, so their neighbours' counts and shares take in part of that weight.", "The d shell of Pr is wide enough to take in part of the neighbours' states, so its weight in the filled states and at the Fermi level can be too high.", "The remaining notes are on the crystal's structure and ground state.", "A real form can lie above another if it is made at high pressure or temperature. DFT can also misrank two forms, as r²SCAN puts rutile above anatase, and hcp Co above bcc.", "Pr is calculated as trivalent, with its 4f electrons held in the core, so their moment and levels are left out. Its PAW file is pslibrary's, regenerated with an added f projector that was set by agreement with VASP."], "caution": "The crystal's structure or ground state is in some doubt; see the notes after the results.", "values": {"filled_shells": {"Pr 5d": {"electrons_per_atom": 2.3, "centre_eV": -1.92, "lower_mark_eV": -6.1, "upper_mark_eV": -0.3}, "Zn 3d": {"electrons_per_atom": 9.9, "centre_eV": -7.35, "lower_mark_eV": -7.6, "upper_mark_eV": -7.1}, "Ga 4s": {"electrons_per_atom": 1.3, "centre_eV": -6.27, "lower_mark_eV": -7.9, "upper_mark_eV": -3.0}, "Ga 4p": {"electrons_per_atom": 2.8, "centre_eV": -1.71, "lower_mark_eV": -4.9, "upper_mark_eV": -0.4}}, "states_at_the_fermi_level_per_eV_per_atom": 0.38, "mean_states_per_eV_per_atom_in_ranges_from_the_fermi_level": {"−1.5 to 0 eV": 0.68, "−0.3 to 0 eV": 0.46, "0 to 0.3 eV": 0.56, "0 to 1.5 eV": 0.44}, "shares_at_the_fermi_level_percent": {"Pr 5d": 69, "Ga 4p": 22, "Zn 3d": 1, "the rest": 8}, "states_at_the_fermi_level_per_eV_per_atom_of_its_element": {"Pr 5d": 0.8, "Zn 3d": 0.013, "Ga 4s": 0.004, "Ga 4p": 0.25}}, "structure": {"cell": {"a": 4.451, "c": 7.843}, "sites": [["Pr", "2a", 0, 0, 0], ["Zn", "2c", "1/3", "2/3", 0.25], ["Ga", "2d", "1/3", "2/3", 0.75]], "relaxed_in": "r²SCAN", "starting_structure": "a calculated one from the Materials Project"}, "ground_state": {"method": "r²SCAN", "program": "our DFT code", "energy_above_hull_meV_per_atom": 17, "magnetic_order_without_4f_moments": "none"}, "repeats": [{"of": "the analysis of the shells", "report": ["Our own script projected VASP's r²SCAN states of our DFT code's structure on free atoms' orbitals, made orthogonal by Löwdin's method, so counts and shares are approximate.", "Filled states per atom, of the shells that this analysis covers, with their centre, and in brackets their mean energies around the 10% and the 90% mark: Pr 5d, 2.4 electrons at −1.94 eV (−6.13 to −0.27); Zn 3d, 9.9 electrons at −7.36 eV (−7.63 to −7.14); Ga 4s, 1.3 electrons at −6.22 eV (−7.91 to −2.96); Ga 4p, 2.8 electrons at −1.67 eV (−4.75 to −0.38).", "Energies are from the Fermi level, and states are counted down to −17 eV. A shell may have gaps between its marks, and a little weight in a distant band can pull either one far out. The d shell of Pr is wide enough to take in part of its neighbours' states, so its count can be too high."]}, {"of": "the analysis of the Fermi level", "report": ["Our own script projected VASP's r²SCAN states of our DFT code's structure on free atoms' orbitals, made orthogonal by Löwdin's method, so counts and shares are approximate.", "States at the Fermi level, per eV and per atom of each element: Pr 5d 0.785, Zn 3d 0.011, Ga 4s 0.004 and Ga 4p 0.244. So the states there are 70% Pr 5d, 1% Zn 3d, 22% Ga 4p and 7% in other orbitals. The d shell of Pr is wide enough to take in part of its neighbours' states, so its share can be too high.", "All the states, of both spins, per eV and atom: 0.376 at the Fermi level. Below it they average 0.458 over 0.3 eV and 0.679 over 1.5 eV, and above it 0.567 and 0.437.", "Within 1.5 eV of the Fermi level, and averaged over about 0.1 eV, that density is highest (1.06) at −0.40 eV, and stays above half of that from −1.13 to −0.23 eV. It is lowest (0.16) at +1.45 eV."]}], "notes_on_the_results": {"notes": ["Within 1.5 eV of the Fermi level the density of states, per eV and atom and averaged over about 0.1 eV, is highest (1.05) at −0.40 eV. It stays above half of that from −1.13 to −0.23 eV. Within 1.5 eV of the Fermi level it is lowest (0.16) at the upper end of that range.", "The remaining notes are on the crystal's structure and ground state.", "The crystal lies 17 meV per atom above another structure of this formula, one built by analogy with a form of ErZnGa, in space group P6_3mc."]}, "run_times": {"this_property": ["Our DFT code, r²SCAN single point with density of states (6 atoms, 405 k-points, 2,601-point k-mesh for the density of states): 23 s on 4 vCPUs (AMD EPYC)."]}}